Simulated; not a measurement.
{"formula": "Fe2Si", "space_group": "Cmcm", "property": "relaxed structure and formation energy", "method": {"name": "r²SCAN", "program": "dft", "known_error": "On magnetic metals in our tests, it missed measured formation enthalpies by 0.08 eV per atom and volumes by 2% on average. Its competing phases and elements may have used any of our builds. Put on one zero, their energies agreed within 0.13 meV per atom in nine of ten, but about one magnetic run in fifty ended in another state."}, "notes": ["A learned potential took the relaxation's first steps, and DFT finished it. No distortion of lower symmetry was looked for, except any that an order of spins or orbitals brings, so the crystal may be unstable against one.", "The hull is built from a list of measured and predicted phases of these elements, in the same method. Most of those were relaxed by a learned potential and then loosely by DFT, which in a few left the potential's cell as it was.", "In our tests the cohesive energies of 22 transition metals missed by 0.4 eV per atom on average, and a compound carries its elements' errors in proportion.", "The states at the Fermi level are averaged over about 0.1 eV.", "A label such as Fe1 counts that element's sites, in the structure's order.", "The formation energy is relative to ferromagnetic bcc Fe and diamond Si.", "r²SCAN puts the magnetic metals Cr, Fe and Co too low in energy beside many of their compounds, so one that has been made can seem unstable, most of all where that element is among its competing phases. In our tests, the formation energies of CoSb, Co₂P, Zr₂Co, HfCo₂, FeGe, FeSi and Cr₃Si lay about 0.1 to 0.2 eV per atom above measured ones, but those of Pt's alloys with Cr or Fe (CrPt₃, FePt, FePt₃ and Fe₃Pt) lay about as far below.", "r²SCAN can give a metal moments that are too large, or that the real one lacks, and can choose the wrong order."], "values": {"formation_energy_eV_per_atom": -0.167, "energy_above_hull_meV_per_atom": 70, "cohesive_energy_eV_per_atom": 4.83, "band_gap_eV": 0.0, "states_at_fermi_level_per_eV_per_atom": 0.68, "unenhanced_sommerfeld_coefficient_mJ_per_K2_per_mol_of_atoms": 1.61, "density_g_per_cm3": 6.79, "volume_Å3_per_atom": 11.39, "magnetic_order": "ferromagnetic", "kind_of_order_is_decided_in_this_method": true, "net_moment_μB_per_formula_unit": 4.56, "dimensions_of_bonding": 3, "is_polar": false, "nearest_neighbours_Å": {"Fe–Si": 2.44}, "neighbours": {"Fe1": "6 Si (2 at 2.44 and 4 at 2.48 Å) and 6 Fe (2 at 2.49, 2 at 2.52 and 2 at 2.91 Å)", "Fe2": "4 Si (2 at 2.46 and 2 at 2.56 Å) and 8 Fe (4 at 2.48, 2 at 2.49 and 2 at 2.91 Å)", "Si": "10 Fe at 2.44 to 2.56 Å and 2 Si at 2.89 Å"}, "lowest_mixture_of_other_formulas": [{"formula": "Fe3Si", "space_group": "Pm-3n", "share_of_atoms": 0.667, "formation_energy_eV_per_atom": -0.217, "structure_is_from": "our own calculations"}, {"formula": "FeSi", "space_group": "P2_13", "share_of_atoms": 0.333, "formation_energy_eV_per_atom": -0.276, "structure_is_from": "the Materials Project"}], "energy_above_that_mixture_meV_per_atom": 70}, "measured": ["Measured on Fe2Si (phase not stated): density 7 g/cm³.", "Measured on Fe2Si (phase not stated): formation enthalpy -77.9 kJ/mol.", "Measured on Fe2Si (phase not stated): formation enthalpy -77.9 kJ/mol, or -0.269 eV/atom."], "structure": {"cell": {"a": 3.083, "b": 11.508, "c": 3.854}, "sites": [["Fe", "4c", 0, 0.0703, 0.25], ["Fe", "4c", 0, 0.7398, 0.25], ["Si", "4c", 0, 0.4065, 0.25]], "relaxed_in": "r²SCAN", "before_relaxation": {"source": "a calculated one from the Alexandria database", "space_group": "Cmcm", "cell": {"a": 2.784, "b": 12.008, "c": 3.907}, "sites": [["Fe", "4c", 0, 0.0781, 0.25], ["Fe", "4c", 0, 0.7493, 0.25], ["Si", "4c", 0, 0.4139, 0.25]]}}, "notes_on_the_results": {"notes": ["Another structure of this formula, one from the Materials Project in space group P-3m1, lies 42 meV per atom below the crystal. That structure has a formation energy of −0.209 eV per atom and 10.6 Å³ per atom, and is listed with 6 atoms in its primitive cell. On its own mesh of k-points, that structure's gap is zero in r²SCAN. The Materials Project or the COD lists a sample in that space group.", "The Fe₃Si in the mixture lies 15 meV per atom below a measured form, which is in space group Fm-3m (COD 9015475)."]}, "run_times": {"relaxation_and_ground_state": ["The learned potential PET-OMat, first guess at the structure, which DFT may not use (6 atoms): 6 s on 4 vCPUs (AMD EPYC).", "r²SCAN single point, 22 runs: from 6 s (6 atoms, 450 k-points, light settings) to 37 s (6 atoms, 450 k-points, spin-polarised, light settings) on 4 vCPUs (AMD EPYC), summing to 5.0 min.", "r²SCAN single point, 14 runs (spin-polarised): from 5 s (12 atoms, 240 k-points, light settings) to 13 s (12 atoms, 768 k-points) on 16 vCPUs, summing to 1.9 min.", "r²SCAN relaxation, 9 runs (spin-polarised): from 10 s (6 atoms, 576 k-points, 5 steps) to 25 s (12 atoms, 280 k-points, 8 steps) on 16 vCPUs (AMD EPYC), summing to 2.8 min.", "r²SCAN single point (6 atoms, 560 k-points, spin-polarised, light settings): 2.4 min on 4 vCPUs (AMD EPYC).", "r²SCAN single point with band energies (6 atoms, 1,536 k-points, bands at 506 k-points, spin-polarised): 12 s on 16 vCPUs (AMD EPYC).", "Together these used 1.8 vCPU-hours."]}}